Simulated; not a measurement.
{"molecule": "HfHCl", "what": "The cross section and rate for the ionisation of chlorohydridohafnium by electrons, with its polarisability, in the gas", "formula": "HClHf", "about": "Each species is calculated as one molecule in vacuum, in its lowest form found. Molecules are chosen to fill series, and some have never been made.", "series": ["The ions of MHCl, in the gas", "The ions of HfClX, in the gas", "The ions of HfHX, in the gas", "The ions of HfHₙCl, in the gas", "The ions of HfH₂₋ₙClₙ, in the gas", "The ions of HfHClₙ, in the gas"], "method": {"structure": "The lowest form found of the neutral, a singlet, from starts that the learned potential OrbMol-v2 proposed. It was relaxed in ωB97X-D3(BJ), in PySCF.", "cross_section": "The binary-encounter-Bethe (BEB) model of Kim and Rudd (Phys. Rev. A 50, 3954), a formula with no fitted constant, on the binding and kinetic energies of Hartree–Fock orbitals from PySCF 2.15.1. Those are in def2-TZVP. The level with the largest share (95%) of the orbital that ωB97X-D3(BJ)'s ion lacks is moved to ωB97M-V's vertical ionisation energy, as is any that lies above that, and the others keep Hartree–Fock's energies, which are often too deep. The rates depend strongly on those levels, so they're rougher than the peak. It's the total over all the ions that a collision gives, but leaves out excitation followed by autoionisation. Orbitals of like energies are listed together. Atoms beyond Ne have that basis uncontracted, and SBKJC core potentials, after Huo and Kim (Chem. Phys. Lett. 319, 576). Ionisation from those cores is left out.", "on_G₀W₀'s_levels": "The same sum, on ωB97X-D3(BJ)'s orbitals in that basis, with their binding energies from PySCF's G₀W₀ (density-fitted, by analytic continuation), and with no level moved. Each estimates a band of the photoelectron spectrum, without spin–orbit coupling, though beyond about 20 eV a real band often breaks up into satellites. Levels that DFT puts deeper than 40 eV only keep DFT's energies, and are marked so. A level's make-up is Löwdin's, in the free atoms' orbitals. Each spin has levels of its own, which only roughly stand for the ion's multiplets.", "dipole_and_polarisability": "ωB97M-V without its VV10 term, in PySCF, with all electrons in x2c-TZVPPall and diffuse functions. The polarisability is the electronic part alone, from the dipole in small static fields."}, "checks_against_measurements": ["On 1 measured peak cross section of a transition metal's compound, BEB on Hartree–Fock's levels is off by 0.30 Å² (2.0%), but that is too few to judge. BEB on G₀W₀'s levels is off by 9.7%.", "The rates, and the cross sections away from the peak, aren't checked.", "On 23 measured first photoelectron bands of transition metals' compounds (mostly closed shells), G₀W₀ is off by a mean of 0.25 eV (2.6%) and at most 0.7 eV, which passes the limit of 5% that was set beforehand. Their deeper levels aren't checked.", "On 16 measured polarisabilities (of hydrides, halides, three metallocenes and OsO4), ωB97M-V is off by a mean of 0.31 Å³ (3.6%), which passes the limit of 6% that was set beforehand, as do its trends. It had no case like this one, so this counts as unchecked."], "doubts": ["Some of these results are doubtful; see the notes after them."], "vertical_ionisation_energy_eV": {"ωB97M-V": 7.68, "PBE0-D3(BJ)": 7.6, "r²SCAN-D4": 7.63, "B2GP-PLYP-D3(BJ)": 7.55, "CCSD(T)": 7.66}, "Hartree–Fock_orbitals_[binding_eV,kinetic_eV,electrons]": [[8.0, 22.0, 2, "moved to the ionisation energy"], [11.5, 17.7, 2], [12.8, 22.0, 4], [14.1, 23.8, 2], [29.0, 15.8, 2], [45.3, 43.8, 4], [46.0, 42.9, 2], [82.3, 33.2, 2]], "BEB_cross_section_Å²": {"8 eV": 0.0964, "10 eV": 0.732, "12 eV": 1.35, "15 eV": 2.81, "20 eV": 5.08, "30 eV": 7.48, "50 eV": 8.86, "70 eV": 8.88, "100 eV": 8.29, "200 eV": 6.25, "500 eV": 3.54, "1000 eV": 2.12}, "its_peak": {"eV": 60, "Å²": 8.95}, "BEB_rate_coefficient_for_Maxwellian_electrons_m³_per_s": {"kT = 2 eV": {"value": 8e-16, "with_the_methods'_highest_and_lowest_ionisation_energies": [8e-16, 8.7e-16]}, "kT = 3 eV": {"value": 4.4e-15, "with_the_methods'_highest_and_lowest_ionisation_energies": [4.4e-15, 4.6e-15]}, "kT = 5 eV": {"value": 2.1e-14, "with_the_methods'_highest_and_lowest_ionisation_energies": [2.1e-14, 2.1e-14]}, "kT = 10 eV": {"value": 8.2e-14, "with_the_methods'_highest_and_lowest_ionisation_energies": [8.2e-14, 8.4e-14]}}, "on_G₀W₀'s_levels": {"G₀W₀_levels_[binding_eV,kinetic_eV,electrons,make-up]": [[7.4, 21.4, 2, "46% Hf 5d, 45% Hf 6s"], [10.9, 18.3, 2, "57% H 1s"], [12.2, 22.3, 4, "88% Cl 3p"], [13.3, 23.9, 2, "76% Cl 3p"], [24.5, 15.8, 2, "89% Cl 3s"], [42.0, 43.6, 6, "99% Hf 5p", "DFT's"], [74.4, 33.7, 2, "99% Hf 5s", "DFT's"]], "BEB_cross_section_Å²": {"8 eV": 0.19, "10 eV": 0.883, "12 eV": 1.62, "15 eV": 3.38, "20 eV": 5.78, "30 eV": 8.32, "50 eV": 9.73, "70 eV": 9.69, "100 eV": 9.0, "200 eV": 6.74, "500 eV": 3.8, "1000 eV": 2.27}, "its_peak": {"eV": 58, "Å²": 9.8}, "BEB_rate_coefficient_for_Maxwellian_electrons_m³_per_s": {"kT = 2 eV": 9.9e-16, "kT = 3 eV": 5.2e-15, "kT = 5 eV": 2.4e-14, "kT = 10 eV": 9.3e-14}, "agreement": "Its first level, at 7.44 eV, is 2% below ωB97M-V's vertical ionisation energy without its spin–orbit shift. Its peak is 9% above that on Hartree–Fock's levels, and its rate at kT = 3 eV is 20% above theirs."}, "in_ωB97M-V": {"dipole_moment_D": 1.53, "mean_polarisability_Å³": 11.9}, "atoms_in_ωB97X-D3(BJ)_Å": "Hf 0.000 0.000 0.000; H -1.726 -0.172 0.646; Cl 1.353 -1.276 -1.392", "notes_on_the_results": {"doubts": ["In ωB97M-V, HfHCl is a mixture of spins (⟨S²⟩ is 0.26, against 0.00 for a pure singlet), and no energy is corrected for that."]}, "run_times": ["ωB97X-D3(BJ) relaxations of a neutral species, with its vibrations, and its single points in four functionals and with spin–orbit coupling, and its ions at that structure, its Hartree–Fock orbitals and its dipole in small fields, in PySCF (3 atoms): 446 s on 4 vCPUs (AMD EPYC).", "ωB97X-D3(BJ) single points of a neutral and its cation, with the neutral's Hartree–Fock orbitals and G0W0 levels, in PySCF (3 atoms): 42 s on 4 vCPUs (AMD EPYC)."]}